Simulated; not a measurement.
{"formula": "AgHg2AlSe4", "space_group": "I-42m", "property": "point defect", "of": {"defect": "Se vacancy"}, "method": {"name": "HSE06 supercell at one k-point, with the atoms held where r²SCAN+rVV10 left them after a search in PBEsol, and corrected for its size", "program": "VASP 6.6.1, with our DFT code for the band gap and the permittivities, our DFT code for the step to the valence-band top, and pydefect 0.10.1 for the correction", "known_error": "Seven anion vacancies' levels were 0.5 eV from measured ones on average. Any check of this hybrid's levels against measurement, here or in the notes, used r²SCAN's step from the supercell's highest filled level to the valence-band top. None was repeated with the hybrid's own step, which is used here. That step is calculated in our DFT code, and is taken to be the same in VASP."}, "notes": ["Only the nearest neighbours are listed, so longer bonds may be left out.", "The remaining notes are on the crystal's structure and ground state.", "r²SCAN+rVV10 puts Cu's and Ag's filled d levels too high, so such a compound's gap is typically 0.6 to 1.1 eV too narrow, and can close."], "caution": "Some of these results are doubtful; see the notes after them.", "structure": {"cell": {"a": 6.065, "c": 11.549}, "sites": [["Ag", "2a", 0, 0, 0], ["Hg", "4d", 0, 0.5, 0.25], ["Al", "2b", 0, 0, 0.5], ["Se", "8i", 0.233, 0.233, 0.3857]], "relaxed_in": "r²SCAN+rVV10", "starting_structure": "a calculated one from the Alexandria database"}, "values": {"host_band_gap_eV": 0.99, "stable_charges": [2, 0], "further_charges_may_be_stable": true, "transition_levels": [{"charges": "+2/0", "above_valence_band_eV": 0.7, "below_conduction_band_eV": 0.29}]}, "ground_state": {"method": "r²SCAN+rVV10", "program": "our DFT code", "energy_above_hull_meV_per_atom": 17, "magnetic_order": "none"}, "notes_on_the_results": {"notes": ["Charges from +2 to 0 were calculated, in a supercell of 48 atoms whose images lie 11.2 Å apart. There, at one mean-value k-point, away from Γ, VASP relaxed eight defect structures with PBEsol, and then, with r²SCAN+rVV10, the best at each charge that the defect held. A relaxation stops, often at its first step in the second functional, once it is predicted to gain under 4 meV more in the first or 8 meV in the second, and that gain is counted. One that runs out of steps may have up to 50 meV left. The size correction (after Kumagai and Oba) uses a static permittivity taken as 13.2 to 18.9 by axis. In our DFT code's perturbation theory with r²SCAN a polar vibration is too near zero in frequency to fix the permittivity, and that vibration is taken as real and very soft. That functional gives this crystal a direct gap of only 0.46 eV, so the permittivity is a rough one, from a coarse k-mesh that avoids the points of high symmetry.", "VASP then ran HSE06 on two of the defect's structures and on the perfect cell, with the atoms held. Those are the states that were stable in r²SCAN or might become so, and the hybrid hasn't tested any other charge. The valence-band top is the perfect cell's highest level, moved by HSE06's own step from its k-point to the true top, and the gap of 1.0 eV is HSE06's by our DFT code. These values leave out spin–orbit coupling, which narrows the ground state's gap by 0.06 eV. The step from the perfect cell's highest filled level to the valence-band top is 0.12 eV, by two HSE06 runs in our DFT code on r²SCAN+rVV10's structures: the perfect supercell at its one k-point, and the crystal's own cell on a k-mesh. Having only one k-point shifts that level, usually downwards through the exact exchange, and counting the step from it cancels that error.", "As the Fermi level rises through the gap, the defect's charge goes from +2 to 0. (+2/0) lies 0.70 eV above the valence-band top and 0.29 eV below the conduction-band bottom. It takes more than one electron at once (negative U), and there the charge +1 lies 0.27 eV higher by a hydrogen-like estimate. No negative state was found to be stable in the gap.", "Counting from the valence-band top, the study from r²SCAN+rVV10's energies, in the same gap, has (+2/0) at 0.42 eV.", "At a charge of +2, its nearest Al (at first 2.40 Å away) moves about 0.65 Å outwards, its nearest Ag (at first 2.64 Å away) moves about 0.6 Å outwards, and its 2 nearest Hg (at first 2.66 Å away) move about 0.7 Å outwards. At a charge of 0, one Hg atom nearby moves 1.9 Å towards the site, and then has 1 Al at 2.77 Å, 1 Ag at 3.11 Å and 1 Se at 3.28 Å.", "No run was made at a negative charge, since the search stops where PBEsol shows no level of the defect's own for more electrons, so such a state isn't ruled out."]}, "run_times": {"this_property": ["Our DFT code, r²SCAN single point, 2 runs (8 atoms): 12 s (75 k-points) and 18 s (200 k-points) on 4 vCPUs (AMD EPYC).", "Our DFT code, r²SCAN single point with band energies, 5 runs (8 atoms, 5×5×5 k-mesh): from 13 s (bands at 3 k-points) to 31 s (bands at 70 k-points) on 4 vCPUs (AMD EPYC), summing to 85 s.", "Our DFT code, HSE06 single point with band energies (8 atoms, 75 k-points, bands at 2 k-points): 63 s on 16 vCPUs (AMD EPYC).", "Our DFT code, HSE06 single point (8 atoms, 75 k-points): 42 s on 16 vCPUs (AMD EPYC).", "Our DFT code, r²SCAN DFPT permittivity and Born charges with their ground state (8 atoms, 75 k-points): 15 min on 4 vCPUs (AMD EPYC).", "Our DFT code, r²SCAN DFPT Γ-point phonons with their ground state (8 atoms, 75 k-points): 12 min on 16 vCPUs (AMD EPYC).", "pydefect, finite-size charge corrections, 7 runs: 2 to 3 s each on 4 vCPUs, summing to 16 s.", "Our DFT code, HSE06 single point of the perfect supercell for the step to the valence-band top (48 atoms, 1 k-point): 35 s on 16 vCPUs (Intel Xeon).", "Our DFT code, HSE06 single point with band edges for the step to the valence-band top (8 atoms, 125 k-points): 33 s on 16 vCPUs (Intel Xeon).", "Its runs, timed or not, include those on the perfect crystal, and the semilocal search for the defect's structures."]}}